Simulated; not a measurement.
{"formula": "Mg5Ti", "space_group": "Pmma", "property": "magnetic ground state among collinear orders", "method": {"name": "r²SCAN", "program": "dft", "known_error": "On metals with no moment on V to Ni or in an f shell in our tests, it told rightly whether a magnet has a net moment or is an antiferromagnet in 4 of 7, gave moments to 7 of 18 that have no magnetic order, and made weak magnets' moments several times too large. Its competing phases and elements may have used any of our builds. Put on one zero, their energies agreed within 0.13 meV per atom in nine of ten, but about one magnetic run in fifty ended in another state."}, "notes": ["The moments are spins alone, and a site's is that within a sphere whose radius is about 0.4 of its atom's shortest bond.", "r²SCAN can give a metal moments that are too large, or that the real one lacks, and can choose the wrong order."], "caution": "Some of these results are doubtful; see the notes after them.", "values": {"magnetic_order": "antiferromagnetic", "kind_of_order_is_decided_in_this_method": true, "net_moment_μB_per_formula_unit": 0.0, "site_moments_μB": {"Ti": [1.2, -1.2]}, "list_of_orders_from_another_structure_or_filling": [{"order": "parallel spins", "energy_meV_per_magnetic_atom": 0}, {"order": "spins opposed in none of the Ti–Ti pairs at 3.12 Å, none at 5.41 Å and all at 15.27 Å", "energy_meV_per_magnetic_atom": 4.0}, {"order": "spins opposed in 2/3 of the Ti–Ti pairs at 3.12 Å, 2/3 at 5.41 Å and all at 15.27 Å", "energy_meV_per_magnetic_atom": 9.7}, {"order": "spins opposed in 2/3 of the Ti–Ti pairs at 3.12 Å, 2/3 at 5.41 Å and half at 15.27 Å", "energy_meV_per_magnetic_atom": 11.5}, {"order": "the ground state's order (spins opposed in 2/3 of the Ti–Ti pairs at 3.12 Å, 1/3 at 5.41 Å and none at 15.27 Å)", "energy_meV_per_magnetic_atom": 25}]}, "structure": {"cell": {"a": 4.85, "b": 14.94, "c": 3.527}, "sites": [["Mg", "2e", 0.25, 0, 0.2499], ["Mg", "4k", 0.25, 0.1694, 0.7496], ["Mg", "4k", 0.25, 0.3408, 0.2466], ["Ti", "2f", 0.25, 0.5, 0.7384]], "relaxed_in": "r²SCAN", "starting_structure": "a calculated one from the Alexandria database"}, "ground_state": {"method": "r²SCAN", "program": "dft", "energy_above_hull_meV_per_atom": 60}, "notes_on_the_results": {"notes": ["By their coarse meshes of k-points, the list's energies can be several meV off.", "The runs in the list of orders had another structure, spin state or filling of the orbitals than the ground state, so their energies don't measure the coupling of its spins.", "The crystal's relaxation began in space group P-6m2 with 6 atoms in the primitive cell, and didn't keep that symmetry.", "Spins are parallel out to 2.95 Å, and opposed in all of the Ti–Ti pairs at 3.05 Å and in all at 3.53 Å. The spins form (001) layers 1.7 to 1.8 Å apart, two up and two down. In the usual hexagonal axes of the undistorted crystal, they are (110) layers.", "This is the lowest state found from eight collinear starts. The list's distances and energies, per Ti, are from rougher runs with fewer k-points, on the structure to which parallel spins first relaxed. With the two compared states relaxed and with the full k-points, this state lies 5.6 meV per Ti below parallel spins. The list leaves out further states, from +13.4 up.", "This order ends lower than in the list, after a relaxation that strains the crystal by up to 12.2% and shifts atoms by up to 0.45 Å.", "Parallel spins gain 32 meV per Ti by a distortion that changes the crystal's symmetry, to which an opposed order led, and the comparison allows for that."]}}